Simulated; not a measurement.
{"formula": "CuMgScS3", "space_group": "P2_1/m", "property": "band gap", "method": {"name": "HSE06, without phonons or spin–orbit coupling, but for the values that name the coupling", "program": "dft", "known_error": "In our tests on 80 compounds of Cu or Ag, HSE06 missed the measured gap by 0.35 eV on average, and was usually too narrow."}, "notes": ["Coordinates of k are in the reciprocal axes of the conventional cell."], "structure": {"cell": {"a": 7.115, "b": 3.599, "c": 8.578, "beta": 102.02}, "sites": [["Cu", "2e", 0.0931, 0.25, 0.0827], ["Mg", "2e", 0.2163, 0.25, 0.7737], ["Sc", "2e", 0.6811, 0.25, 0.6718], ["S", "2e", 0.0686, 0.25, 0.3416], ["S", "2e", 0.5879, 0.25, 0.3533], ["S", "2e", 0.7326, 0.25, 0.9809]], "relaxed_in": "r²SCAN", "starting_structure": "a calculated one from the Open Quantum Materials Database"}, "values": {"band_gap_eV": 1.47, "gap_type": "indirect, but nearly direct", "valence_top_at": "Γ", "conduction_bottom_at": "zone-boundary point k = (0, 0, 0.5)", "least_direct_gap_eV": 1.49, "least_direct_gap_at": "zone-boundary point k = (0, 0, 0.5)", "band_gap_with_spin_orbit_eV": 1.47}, "ground_state": {"method": "r²SCAN", "program": "dft", "energy_above_hull_meV_per_atom": 109, "band_gap_eV": 0.71, "magnetic_order": "none"}, "notes_on_the_results": {"notes": ["Spin–orbit coupling doesn't change the gap in r²SCAN on this structure, and so is taken not to change HSE06's."]}, "run_times": {"this_property": ["HSE06 single point with band energies (12 atoms, 80 k-points, bands at 3 k-points): 29 s on 16 vCPUs (AMD EPYC).", "r²SCAN+SOC single point with band energies (12 atoms, 84 k-points, with a search for the band edges over many further k-points): 16 s on 16 vCPUs (AMD EPYC).", "Together these used 12 vCPU-minutes.", "Of these, the runs added for a study of the band edges with spin–orbit coupling (methods run: r²SCAN+SOC) used 4.3 vCPU-minutes.", "A calculation may also rest on runs that weren't added for it."]}}